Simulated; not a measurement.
{"formula": "FrZnVP6O18", "space_group": "P1", "property": "band gap", "method": {"name": "HSE06, without phonons or spin–orbit coupling, but for the values that name the coupling", "program": "dft", "known_error": "In our tests on seven magnetic oxides of Ti or V, HSE06's gap was 0.9 to 2.2 eV wider than the measured one."}, "notes": ["The least direct gap is taken within one spin.", "HSE06's band edges were sought on its k-mesh, at points where the ground state's bands lie at or near their edges, and where its own levels pointed to a narrower gap. So a place that symmetry doesn't fix is usually taken from those bands, and is only rough.", "Excitations within a partly filled d shell can absorb light far below this gap.", "That is with the moments along c, and is only an estimate, since a magnet's band edges may be other states in the two methods.", "Coordinates of k are in the reciprocal axes of the conventional cell.", "The remaining notes are on the crystal's structure and ground state.", "Nearly all the compounds of Fr from which the hull is built are copies of like elements' compounds, so a missing competing phase is likelier than usual.", "r²SCAN+U can choose the wrong magnetic order, or give one to a crystal that really has none."], "caution": "The crystal's structure or ground state is in some doubt; see the notes after the results.", "values": {"band_gap_eV": 3.47, "gap_type": "indirect", "valence_top_at": "zone-boundary point k = (0, 0.5, 0)", "conduction_bottom_at": "zone-boundary point k = (−0.5, 0.5, 0.5)", "least_direct_gap_eV": 3.54, "least_direct_gap_at": "near k = (−0.23, 0.34, 0.11)", "band_gap_with_spin_orbit_eV": 3.47, "sizes_of_the_largest_moments_within_atomic_spheres_μB": {"V": 1.58}}, "structure": {"cell": {"a": 6.342, "b": 8.481, "c": 8.446, "alpha": 104.78, "beta": 102.9, "gamma": 104.53}, "sites": [["Fr", "1a", -0.0274, 0.0133, 0.0097], ["Zn", "1a", 0.4593, 0.8334, 0.2644], ["V", "1a", 0.444, 0.2735, 0.8158], ["P", "1a", 0.3527, 0.6472, 0.854], ["P", "1a", 0.346, 0.8677, 0.6287], ["P", "1a", 0.5502, 0.2395, 0.4453], ["P", "1a", 0.5421, 0.4611, 0.2213], ["P", "1a", 0.9462, 0.3418, 0.7518], ["P", "1a", 0.9514, 0.7648, 0.3185], ["O", "1a", 0.0853, 0.5417, 0.8075], ["O", "1a", 0.0836, 0.8018, 0.5171], ["O", "1a", 0.1137, 0.7792, 0.217], ["O", "1a", 0.1069, 0.2405, 0.7665], ["O", "1a", 0.3594, 0.7055, 0.6897], ["O", "1a", 0.3773, 0.0192, 0.7814], ["O", "1a", 0.418, 0.8023, 0.006], ["O", "1a", 0.3958, 0.5715, 0.2143], ["O", "1a", 0.4077, 0.23, 0.5644], ["O", "1a", 0.4887, 0.5258, 0.8533], ["O", "1a", 0.4975, 0.0887, 0.2916], ["O", "1a", 0.5066, 0.8895, 0.5271], ["O", "1a", 0.4813, 0.3046, 0.0656], ["O", "1a", 0.5387, 0.4022, 0.3866], ["O", "1a", 0.7803, 0.3189, 0.8515], ["O", "1a", 0.7995, 0.8718, 0.3101], ["O", "1a", 0.8066, 0.5642, 0.266], ["O", "1a", 0.8165, 0.299, 0.5544]], "relaxed_in": "r²SCAN+U (U = 1 eV on V)", "starting_structure": "a guess, made by putting other elements into another crystal's structure, with its cell estimated from like compounds, by learned potentials and a fit to DFT's volumes"}, "ground_state": {"method": "r²SCAN+U", "program": "dft", "energy_above_hull_meV_per_atom": 0, "band_gap_eV": 1.77, "band_gap_with_spin_orbit_eV": 1.77, "magnetic_order": "ferromagnetic", "kind_of_order_is_decided_in_this_method": false}, "notes_on_the_results": {"notes": ["Both edges belong to the majority spin.", "Spin–orbit coupling doesn't change the gap in r²SCAN+U on this structure, and so is taken not to change HSE06's.", "The remaining notes are on the crystal's structure and ground state.", "The magnetic order is undecided, since the lowest states are too close to rank with confidence."]}, "run_times": {"this_property": ["HSE06 single point with band energies (27 atoms, 18 k-points, bands at 7 k-points, spin-polarised): 3.0 min on 32 vCPUs (Intel Xeon)."]}}